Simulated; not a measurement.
{"formula": "Li3Y2TiS6", "space_group": "C2/m", "property": "effective masses", "method": {"name": "r²SCAN without spin–orbit coupling or phonons, as the bare bands' conductivity masses, averaged over each edge's carriers at 300 K", "program": "The DFT code and BoltzTraP2 26.3.1", "known_error": "We have no test on magnets or on bands as narrow as its holes', whose masses depend strongly on the functional, and whose real carriers often hop as small polarons."}, "notes": ["A carrier's mass is the harmonic mean over directions.", "The distance to the next band is the least at one k-point, among the states within 0.1 eV of the edge.", "The moments are held in their order, which a real crystal may have lost at 300 K. Another order, even of nearly the same energy, can halve or double a heavy mass.", "Values are capped at 50 mₑ. A heavier mass is only rough, and the interpolation's noise can make it far too light.", "The remaining notes are on the crystal's structure and ground state.", "r²SCAN can choose the wrong magnetic order, or give one to a crystal that really has none."], "caution": "Some of these results are doubtful; see the notes after them.", "values": {"electron_mass_mₑ": 1.0, "electron_masses_by_direction_mₑ": {"at 15° from [10−1]": 0.7, "at 16° from [101]": 1.3, "along b": 1.3}, "electron_density_of_states_mass_mₑ": 1.8, "effective_density_of_conduction_states_at_300_K_per_cm3": 6.1e+19, "distance_to_the_next_conduction_band_of_its_spin_eV": 0.12, "hole_mass_mₑ": 5.5, "hole_masses_by_direction_mₑ": {"along b": 2.2, "at 8° from [101]": 15, "at 7° from [10−1]": "over 50"}, "hole_density_of_states_mass_mₑ": 12, "effective_density_of_valence_states_at_300_K_per_cm3": 1.1e+21, "distance_to_the_next_valence_band_of_its_spin_eV": 1.31}, "structure": {"cell": {"a": 6.599, "b": 11.376, "c": 6.495, "beta": 109.22}, "sites": [["Li", "2a", 0, 0, 0], ["Li", "4g", 0, 0.3399, 0], ["Y", "4h", 0, 0.17, 0.5], ["Ti", "2d", 0, 0.5, 0.5], ["S", "4i", 0.2687, 0, 0.7372], ["S", "8j", 0.2417, 0.3429, 0.7483]], "relaxed_in": "r²SCAN", "starting_structure": "a calculated one from the Alexandria database"}, "ground_state": {"method": "r²SCAN", "program": "dft", "energy_above_hull_meV_per_atom": 34, "magnetic_order": "antiferromagnetic"}, "notes_on_the_results": {"notes": ["Holes: 2.16 mₑ along b, 14.9 at 8° from [101] and 57 at 7° from [10−1], with a harmonic mean of 5.47. Their density-of-states mass, with all bands and valleys, is 12.4 mₑ. At the edge's own wavevector, the next band of its spin lies 1.75 eV lower. Among the states within 0.1 eV of the edge, that vertical distance falls to about 1.31 eV.", "The gap of these bands, 0.48 eV, is well under HSE06's, 1.94, but HSE06 can overstate the gaps of such compounds, so either may be the nearer.", "The real crystal may be a metal, without these band edges.", "The magnetic cell is twice as large as the crystal's primitive cell. That folds the bands, so the next band can be the same one, brought from another wavevector.", "The remaining notes are on the crystal's structure and ground state.", "Without a U, the gap in r²SCAN of a compound with moments on an open d shell can be several times too narrow."]}, "run_times": {"this_property": ["r²SCAN single point with band energies, 6 runs (24 atoms, 96 k-points, spin-polarised): from 19 s (bands at 1 k-point) to 2.4 min (bands at 320 k-points) on 16 vCPUs (Intel Xeon), summing to 6.5 min.", "BoltzTraP2, band interpolation and Boltzmann transport (24 atoms, 6 bands, 538 irreducible k-points): 3 s on 4 vCPUs (AMD EPYC).", "Together these used 1.7 vCPU-hours."]}}